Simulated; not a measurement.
{"formula": "CeNiC2", "space_group": "Amm2", "property": "the elastic constants, and the bulk, shear and Young's moduli", "method": {"name": "small strains, starting from the crystal as relaxed in LDA", "program": "our DFT code", "run_in": "LDA", "as_run": ["Our DFT code strained the relaxed crystal, in LDA."], "in_general": "The cell is strained slightly along each independent direction, its atoms are relaxed, and the elastic constants are read from the stresses, in the ground state's own method and magnetic order. The moduli are Hill's means for a dense polycrystal at 0 K. They say how a perfect crystal gives at first, and nothing of when it yields or breaks. Our DFT code, VASP or ABINIT gives the forces and stresses, and our own scripts fit the constants to them. Outside our DFT code they also relax the atoms, and they correct VASP's stress for its cutoff."}, "notes": ["Our DFT code strained the relaxed crystal, in LDA."], "caution": "Some of these results are doubtful; see the notes after them.", "values": {"bulk_modulus_in_GPa": null, "shear_modulus_in_GPa": null, "Young's_modulus_in_GPa": null}, "structure": {"cell": {"a": 3.759, "b": 4.466, "c": 5.851}, "sites": [["Ce", "2a", 0, 0, 0], ["Ni", "2b", 0.5, 0, 0.398], ["C", "4e", 0.5, 0.1552, 0.7086]], "relaxed_in": "LDA", "starting_structure": "a calculated one from the Materials Project"}, "notes_on_the_results": {"notes": ["Stiffness: no reliable result. A strain moves atoms by up to 0.10 Å, and the stresses aren't linear in the strain, so they give no reliable elastic constants. With strains of half the size, the fit gives a shear modulus of 56.7 GPa, against 70.2. An equal strain along every axis, which keeps the symmetry, gives a bulk modulus of 186 GPa, and the fitted constants give 188 for that strain.", "A linear fit to the stresses all the same gives, in GPa, C₁₁ = 217, C₁₂ = 91.5, C₁₃ = 137, C₂₂ = 367, C₂₃ = 190, C₃₃ = 276, C₄₄ = 122, C₅₅ = 41.9, C₆₆ = 72.6 (atoms relaxed under strains of about 2%, x along a and y in the plane of a and b). Hill's mean of those gives a bulk modulus of 181 GPa and a shear modulus of 70.2 GPa. These numbers may be far off, and don't count as results."]}, "run_times": {"this_calculation": ["Our DFT code, LDA relaxation in a fixed cell for the elastic constants, 15 runs (4 atoms, 20×20×20 k-mesh): from 48 s (5 steps) to 5.8 min (13 steps) on 16 vCPUs, summing to 41 min.", "Our DFT code, LDA single point for the elastic constants (4 atoms, 20×20×20 k-mesh): 32 s on 4 vCPUs (AMD EPYC).", "Together these used 11 vCPU-hours."]}}